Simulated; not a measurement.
{"reaction": "YCl2(OEt) → YCl2 + OEt", "what": "Loss of OEt from dichloro(ethoxo)yttrium as a radical, in the gas", "ligands": {"OEt": "ethoxo"}, "about": "Each species is calculated as one uncharged molecule in vacuum, in its lowest form found, whatever its form in a real solid, liquid or vapour. Molecules are chosen to fill series, and some have never been made.", "series": ["Loss of OEt from MCl2(OEt) as a radical, in the gas", "Loss of X from YCl2X as a radical, in the gas", "Loss of OEt from Y(OEt)Z2 as a radical, in the gas"], "method": {"program": "The DFT code, in Gaussian basis sets, with all electrons and scalar relativity (X2C).", "structures": "Shapes, conformers and spins were searched with the learned potential OrbMol-v2. The lowest few of each spin were then relaxed in PBE0-D3(BJ), which also gave the harmonic vibrations. That used x2c-TZVPPall on C and H, and the energies' basis on other atoms.", "energies": "Single points on those structures, each with a search for lower electronic states, in x2c-TZVPPall (quadruple zeta from K on) with added diffuse functions, and with no counterpoise correction. Open shells are unrestricted, and so is a singlet where that lowers it. Each species has the spin that is lowest in ωB97M-V, which is the main method. ωB97M(2) is a double hybrid. Its second-order term can fail badly for a partly filled d shell, above all in the first row.", "CCSD(T)": "On restricted Hartree–Fock orbitals, in x2c-TZVPPall, plus MP2's change on going to x2c-QZVPPall with added diffuse functions. Hf to Hg instead have cc-pwCVTZ-PP and cc-pwCVQZ-PP, with core potentials. The valence is correlated, with any shells just under it, and the rest is frozen. It isn't extrapolated to a complete basis.", "thermal_terms": "An ideal gas at 1 bar, of rigid rotors with PBE0-D3(BJ)'s unscaled harmonic vibrations. The entropy of modes under about 100 cm⁻¹ is damped by Grimme's formula. Only one conformer counts, so entropies and free energies of floppy molecules are rough. All the methods share these terms, and the spin–orbit shift.", "charges_and_bond_orders": "Intrinsic charges and spin populations come from the DFT code's own form of intrinsic atomic orbitals, and bond orders are Wiberg–Mayer indices in similar orbitals.", "spin_orbit_coupling": "Its shift is that of self-consistent two-component PBE0, in a triple-zeta basis with spin–orbit core potentials on heavy atoms. A light degenerate radical has its first-order lowering instead, and a free F, Cl or Br atom has its hydride's shift plus that lowering (an atom's from the DFT code's built-in PBE atom)."}, "check_against_measurements": "This reaction counts as unchecked, as the check had too few cases like it. On 30 measured transition metals' bond enthalpies (nearly all to F, Cl or methyl, and none of them to Zr or Hf), ωB97M-V is off by a mean of 18 kJ/mol (4.8%), and passes the marks that were set beforehand.", "check_of_the_search": "Of 139 random reactions that were searched again, with 2.5 times the effort and other random starts, 0 of 263 species and 2 of 32 saddles came out over 4 kJ/mol lower. The largest fall in a barrier was 41 kJ/mol (13%). The reaction enthalpies moved by a mean of 0.1 kJ/mol (0.04%). That leaves out 1 whose repeat hadn't ended.", "products_less_reactants": {"enthalpy_at_298_K_kJ_per_mol": {"ωB97M-V": 490.2, "PBE0-D3(BJ)": 468.9, "r²SCAN-D4": 468.5, "ωB97M(2)": 487.6, "CCSD(T)": 498.6}, "agreement": "The 5 values agree on its sign. They span 30 kJ/mol, or 6% of ωB97M-V's.", "its_parts_kJ_per_mol": {"ωB97M-V electronic energy": 504.1, "spin–orbit shift": 0.0, "PBE0-D3(BJ) zero-point energy": -14.5, "heating to 298 K": 0.6}, "PBE0-D3(BJ)_entropy_at_298_K_J_per_mol_K": 167, "ωB97M-V_Gibbs_energy_at_1_bar_kJ_per_mol": {"298 K": 440, "500 K": 404, "700 K": 367}, "D3(BJ)_dispersion's_part_of_PBE0's_value_kJ_per_mol": 4.9}, "the_broken_bond_in_PBE0-D3(BJ)": {"ligand": "OEt", "distances_Å": {"Y–O": 1.968}, "bond_order": 1.04, "relaxed_force_constant_N_per_m": 350, "ligand's_intrinsic_charge_e": -0.37, "ligand's_Bader_charge_e": -0.68, "electronic_energy_to_part_the_unrelaxed_fragments_kJ_per_mol": 491, "their_relaxation_afterwards_kJ_per_mol": {"the rest": -3, "the ligand": -6}}, "ceilings_on_the_rate": {"method": "A rough ceiling, as no path was searched: the equilibrium constant, times the rate at which the two products would rejoin if every collision of hard spheres 5 Å across did so, and at most kT/h. A barrier to rejoining, a change of spin or the need to line up makes the real rate lower, perhaps by powers of ten. It's the forward rate alone, in the high-pressure limit, so a small molecule at a reactor's pressure can be far slower, and a surface far faster. The rates aren't checked against measurements, and an error of 10 kJ/mol changes one 8-fold at 300 °C. The methods share their entropies, whose error can be tenfold too, and isn't in the spread.", "200 °C": {"log10_of_the_rate_per_s": {"ωB97M-V": -35.3, "PBE0-D3(BJ)": -32.9, "r²SCAN-D4": -32.9, "ωB97M(2)": -35.0, "CCSD(T)": -36.2}, "spread_across_methods_in_powers_of_ten": 3.3, "in_ωB97M-V": {"set_by": "the products' parting", "ΔH_kJ_per_mol": 489, "log10_of_the_prefactor_of_exp(−ΔH/RT)_per_s": 18.7}}, "300 °C": {"log10_of_the_rate_per_s": {"ωB97M-V": -25.8, "PBE0-D3(BJ)": -23.8, "r²SCAN-D4": -23.8, "ωB97M(2)": -25.6, "CCSD(T)": -26.6}, "spread_across_methods_in_powers_of_ten": 2.7, "in_ωB97M-V": {"set_by": "the products' parting", "ΔH_kJ_per_mol": 488, "log10_of_the_prefactor_of_exp(−ΔH/RT)_per_s": 18.7}}, "400 °C": {"log10_of_the_rate_per_s": {"ωB97M-V": -19.1, "PBE0-D3(BJ)": -17.5, "r²SCAN-D4": -17.4, "ωB97M(2)": -18.9, "CCSD(T)": -19.8}, "spread_across_methods_in_powers_of_ten": 2.3, "in_ωB97M-V": {"set_by": "the products' parting", "ΔH_kJ_per_mol": 487, "log10_of_the_prefactor_of_exp(−ΔH/RT)_per_s": 18.7}}}, "species": [{"species": "YCl2(OEt)", "name": "dichloro(ethoxo)yttrium", "formula": "C2H5Cl2OY", "spin": "singlet", "starts_relaxed": {"by the learned potential": 32, "by DFT, until clearly higher": 2}, "in_PBE0-D3(BJ)": {"bonds_to_the_centre": [{"ligand": "Cl", "count": 2, "distances_Å": {"Y–Cl": 2.466}, "bond_order": 0.86, "relaxed_force_constant_N_per_m": 175, "ligand's_intrinsic_charge_e": -0.49}, {"ligand": "OEt", "count": 1, "distances_Å": {"Y–O": 1.968}, "bond_order": 1.04, "relaxed_force_constant_N_per_m": 350, "ligand's_intrinsic_charge_e": -0.37}], "angles_degrees": {"Cl–Y–Cl": [123], "Cl–Y–O": [118]}, "centre's_charge_e": {"intrinsic": 1.35, "Bader": 2.19}, "dipole_moment_D": 3.38, "highest_filled_level_eV": -8.25, "orbital_gap_eV": 5.99, "zero_point_energy_kJ_per_mol": 188.3, "entropy_at_298_K_J_per_mol_K": 421, "strongest_harmonic_infrared_bands_[cm⁻¹,km/mol]": [[371, 148], [531, 74], [1194, 481], [3014, 76], [3128, 59]], "atoms_Å": "Y 0.000 0.000 0.000; Cl 2.409 -0.425 0.310; Cl -1.136 -0.145 -2.183; C -2.422 -0.575 3.303; C -1.862 0.700 2.714; O -1.084 0.439 1.583; H -3.026 -0.357 4.186; H -1.615 -1.249 3.600; H -3.054 -1.090 2.577; H -2.680 1.377 2.442; H -1.248 1.218 3.461"}}, {"species": "YCl2", "name": "yttrium dichloride", "formula": "Cl2Y", "spin": "doublet", "⟨S²⟩_in_ωB97M-V": 0.75, "starts_relaxed": {"by the learned potential": 8, "by DFT, until clearly higher": 3}, "in_PBE0-D3(BJ)": {"bonds_to_the_centre": [{"ligand": "Cl", "count": 2, "distances_Å": {"Y–Cl": 2.416}, "bond_order": 1.0, "relaxed_force_constant_N_per_m": 193, "ligand's_intrinsic_charge_e": -0.42}], "angles_degrees": {"Cl–Y–Cl": [125]}, "centre's_charge_e": {"intrinsic": 0.84, "Bader": 1.48}, "centre's_intrinsic_spin_population": 1.0, "dipole_moment_D": 3.05, "highest_filled_level_eV": -5.04, "orbital_gap_eV": 2.55, "zero_point_energy_kJ_per_mol": 4.7, "entropy_at_298_K_J_per_mol_K": 309, "strongest_harmonic_infrared_bands_[cm⁻¹,km/mol]": [[350, 23], [376, 106]], "atoms_Å": "Y 0.000 0.000 0.000; Cl 2.415 -0.073 0.029; Cl -1.364 0.538 -1.920"}}, {"species": "OEt", "name": "ethoxyl radical", "formula": "C2H5O", "smiles": "CC[O]", "spin": "doublet", "⟨S²⟩_in_ωB97M-V": 0.754}], "run_times": ["search over shapes, conformers and spins, with the learned potential OrbMol-v2, 3 runs (3 to 11 atoms): 12 to 42 s each on 4 vCPUs (AMD EPYC).", "PBE0-D3(BJ) relaxations and vibrations, in the DFT code, 3 runs (3 to 11 atoms): 45 to 312 s each on 4 vCPUs (AMD EPYC).", "single points in four functionals, with PBE0's charges and bond orders, in the DFT code, 3 runs (3 to 11 atoms): 31 to 142 s each on 4 vCPUs (AMD EPYC).", "PBE0 single points without and with spin–orbit coupling, in the DFT code, 3 runs (3 to 11 atoms): 16 to 21 s each on 4 vCPUs (AMD EPYC).", "CCSD(T) in a triple-zeta basis, and MP2 in a quadruple-zeta one, in the DFT code (11 atoms): 71 s on 16 vCPUs (AMD EPYC).", "CCSD(T) in a triple-zeta basis, and MP2 in a quadruple-zeta one, in the DFT code, 2 runs (3 to 8 atoms): 27 to 43 s each on 8 vCPUs (AMD EPYC).", "PBE0-D3(BJ) single points of the two unrelaxed fragments, in the DFT code (3 atoms): 15 s on 4 vCPUs (AMD EPYC)."]}